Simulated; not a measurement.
{"material": "amorphous Zr₂Al₂O₇", "defect": "interstitial Ag", "method": "These results are calculated by density functional theory, in the hybrid HSE06 unless a key names another functional. The film is modelled by 6 periodic cells, with no surface, which were chosen from 8 for a low energy and a wide gap. First the learned potential PET-MAD-S 1.6 quenched them from the melt at about 60 K/ps, with springs to keep hot anions from pairing. r²SCAN then aged each by keeping whichever of over 100 local disturbances lowered it, and r²SCAN+rVV10 relaxed it to zero stress. Plain r²SCAN then relaxed its atoms once more. Each site is a random hollow of a cell. The film only relaxes about the defect, and isn't melted or annealed with it, so an impurity that was there during growth may be bonded otherwise. The search can move the defect by a bond or more, and to another place at each charge. Our plane-wave PAW DFT code relaxed each charge at fixed volume and spin, first in r²SCAN (500 eV) from distorted starts and from the neighbouring charges' structures, and then in HSE06 (450 eV) from the best of those, and at some sites also from the bond that two holes make in the cell with nothing added, at Γ. Spin–orbit coupling and zero-point motion are left out. Charged cells have Kumagai and Oba's correction, and vertical levels that of Gake et al., both in our own code, with the film's dielectric constants from perturbation theory in r²SCAN, at Γ in one to three of its cells. A carrier that is trapped away from the defect gets a point charge of its own, even in a neutral cell. Where such a neutral has one pair and no spin, the defect's point charge is shifted by the dipole of the ions' moves. With a distant carrier the correction is rough, and can be off by more than the error stated below.", "known_error": "In our tests, mostly on vacancies, H and main-group guests in oxides and nitrides, a site's thermodynamic level in HSE06 moved by 0.05 eV in VASP at the same structures (root mean square), by 0.2 in a cell four times as large, and by 0.2 with 60% more starts, which moved a mean of six sites by 0.1. Most hardly moved, and a few by 1 eV or more. Those starts moved HSE06's vertical levels by 0.4 eV, and formation energies in both HSE06 and r²SCAN by 0.2, apart from two sites in Si₃N₄. Where we compared them, HSE06's gaps of such cells lay from about 1.5 eV under measured ones (SiO₂ and AlN) to about 1 over (Nb₂O₅), so whether a level near an edge is in a real film's gap isn't settled.", "check_against_measurements": "In HSE06, eleven vertical levels in amorphous oxides were 0.9 eV from measured absorption, photoemission and detrapping energies (root mean square), which misses our bar of 0.6, though an absorption also has the attraction that these leave out. The error in a change was 1.2 eV, against 2.1 for predicting none. HSE06's thermodynamic levels in two silicate glasses failed against redox potentials in melts: under 80% of pairs were in order, and changes were worse than predicting none. A melt compensates each charge and these cells don't, and the errors follow the defect's charge, by about 1 eV for each unit.", "definitions": "A level is the Fermi level at which two relaxed charges are equal in energy, whatever barrier lies between them. A vertical level keeps the atoms of its first charge, and has no attraction between electron and hole. Each method's edges are its own highest filled and lowest empty levels of the same cell with nothing added. They can be tail states, and they and the film's own traps can lie on the miscoordinated atoms that a fast quench leaves. U is the level at which a charge gains an electron less that at which it loses one. It is given only at sites where every carrier is on or beside the defect, and the spin on the Ag changes in both steps with no bond between anions made or broken, so its mean needn't be the difference of the mean levels. A carrier counts as spread if under about half of it lies in a sphere of 15 atoms' volume. So small a cell can't hold a shallow, hydrogen-like state. A state with no unpaired electron is spin-restricted. Each method has its own state of each charge, which is the lowest that it found before any correction, except that one with a spread carrier has to be 0.7 eV lower to count, and one with a carrier trapped elsewhere 0.5 eV. Charges that weren't tried can be lower, as the film itself can trap further carriers. A bond is any contact within 0.45 Å of the covalent radii's sum that no third atom bridges at over 80°. But two cations, or two anions, that have two N or O neighbours in common count as bonded only if they share a filled orbital near the gap. Formation energies have the Fermi level at the method's own valence edge, and exchange atoms with fcc Ag. They leave out what the glass itself gained, where undoing the defect shows a gain. If the Ag held all the change, its formal valence would be the charge.", "charges_tried": ["+3", "+2", "+1", "0", "−1"], "sites": 6, "levels": [{"charges": "+3/+2", "above_valence_edge_in_hse06_ev": {"mean": 0.99, "standard_deviation": 0.49, "sites": 6}, "below_conduction_edge_in_hse06_ev": {"mean": 4.28, "standard_deviation": 0.38, "sites": 6}, "above_valence_edge_by_site_in_hse06_ev": [0.9, 1.53, 1.12, 0.72, 0.22, 1.44], "above_valence_edge_where_all_carriers_are_on_or_beside_the_defect_in_hse06_ev": {"mean": 0.84, "standard_deviation": 0.54, "sites": 4}, "above_valence_edge_in_r2scan_ev": {"mean": -0.11, "standard_deviation": 0.33, "sites": 6}, "notes_on_hse06": ["At 2 of the 6 sites a carrier lies mainly on the film's atoms beyond the defect's first neighbours at charge +3, in a trap that the film has anyway or that the defect made."]}, {"charges": "+2/+1", "above_valence_edge_in_hse06_ev": {"mean": 0.63, "standard_deviation": 0.12, "sites": 6}, "below_conduction_edge_in_hse06_ev": {"mean": 4.64, "standard_deviation": 0.33, "sites": 6}, "above_valence_edge_by_site_in_hse06_ev": [0.62, 0.43, 0.66, 0.62, 0.8, 0.65], "above_valence_edge_in_r2scan_ev": {"mean": 0.15, "standard_deviation": 0.13, "sites": 6}}, {"charges": "+1/0", "above_valence_edge_in_hse06_ev": {"mean": 4.23, "standard_deviation": 0.29, "sites": 6}, "below_conduction_edge_in_hse06_ev": {"mean": 1.04, "standard_deviation": 0.43, "sites": 6}, "above_valence_edge_by_site_in_hse06_ev": [4.1, 3.94, 4.62, 3.93, 4.27, 4.52], "above_valence_edge_where_all_carriers_are_on_or_beside_the_defect_in_hse06_ev": {"mean": 4.22, "standard_deviation": 0.33, "sites": 5}, "above_valence_edge_in_r2scan_ev": {"mean": 3.38, "standard_deviation": 0.26, "sites": 6}, "notes_on_hse06": ["At 1 of the 6 sites a carrier lies mainly on the film's atoms beyond the defect's first neighbours at charge 0, in a trap that the film has anyway or that the defect made."]}, {"charges": "0/−1", "above_valence_edge_in_hse06_ev": {"mean": 3.96, "standard_deviation": 0.55, "sites": 6}, "below_conduction_edge_in_hse06_ev": {"mean": 1.32, "standard_deviation": 0.69, "sites": 6}, "above_valence_edge_by_site_in_hse06_ev": [3.9, 4.0, 3.58, 3.75, 5.01, 3.49], "above_valence_edge_where_all_carriers_are_on_or_beside_the_defect_in_hse06_ev": {"mean": 3.74, "standard_deviation": 0.21, "sites": 5}, "above_valence_edge_in_r2scan_ev": {"mean": 3.1, "standard_deviation": 0.51, "sites": 6}, "notes_on_hse06": ["At 1 of the 6 sites it lies above the conduction edge, so charge −1 is at best metastable.", "At 1 of the 6 sites a carrier lies mainly on the film's atoms beyond the defect's first neighbours at charge 0 and −1, in a trap that the film has anyway or that the defect made."]}, {"charges": "+3/+1", "above_valence_edge_in_hse06_ev": {"mean": 0.81, "standard_deviation": 0.2, "sites": 6}, "below_conduction_edge_in_hse06_ev": {"mean": 4.46, "standard_deviation": 0.2, "sites": 6}, "above_valence_edge_by_site_in_hse06_ev": [0.76, 0.98, 0.89, 0.67, 0.51, 1.05], "above_valence_edge_where_all_carriers_are_on_or_beside_the_defect_in_hse06_ev": {"mean": 0.73, "standard_deviation": 0.19, "sites": 4}, "above_valence_edge_in_r2scan_ev": {"mean": 0.02, "standard_deviation": 0.14, "sites": 6}, "notes_on_hse06": ["At 2 of the 6 sites a carrier lies mainly on the film's atoms beyond the defect's first neighbours at charge +3, in a trap that the film has anyway or that the defect made."]}, {"charges": "+1/−1", "above_valence_edge_in_hse06_ev": {"mean": 4.09, "standard_deviation": 0.28, "sites": 6}, "below_conduction_edge_in_hse06_ev": {"mean": 1.18, "standard_deviation": 0.46, "sites": 6}, "above_valence_edge_by_site_in_hse06_ev": [4.0, 3.97, 4.1, 3.84, 4.64, 4.01], "above_valence_edge_where_all_carriers_are_on_or_beside_the_defect_in_hse06_ev": {"mean": 3.98, "standard_deviation": 0.09, "sites": 5}, "above_valence_edge_in_r2scan_ev": {"mean": 3.24, "standard_deviation": 0.26, "sites": 6}, "notes_on_hse06": ["At 1 of the 6 sites a carrier lies mainly on the film's atoms beyond the defect's first neighbours at charge −1, in a trap that the film has anyway or that the defect made."]}], "vertical_levels": [{"from_charge": "+3", "to_charge": "+2", "above_valence_edge_in_hse06_ev": {"mean": 3.25, "standard_deviation": 1.61, "sites": 4}, "below_conduction_edge_in_hse06_ev": {"mean": 2.04, "standard_deviation": 1.55, "sites": 4}, "above_valence_edge_by_site_in_hse06_ev": [2.25, 4.61, null, 4.61, 1.51, null], "notes_on_hse06": ["At 2 of the 6 sites there is no value, as a carrier lay away from the defect, the orbital nearest the gap wasn't the defect's, the changed state wasn't found on it, or a calculation failed. Any mean leaves such sites out."]}, {"from_charge": "+2", "to_charge": "+3", "above_valence_edge_in_hse06_ev": {"mean": -0.57, "sites": 1}, "below_conduction_edge_in_hse06_ev": {"mean": 6.11, "sites": 1}, "above_valence_edge_by_site_in_hse06_ev": [-0.57, null, null, null, null, null], "notes_on_hse06": ["At 1 of the 6 sites it lies within the valence band.", "At 5 of the 6 sites there is no value, as a carrier lay away from the defect, the orbital nearest the gap wasn't the defect's, the changed state wasn't found on it, or a calculation failed. Any mean leaves such sites out."]}, {"from_charge": "+2", "to_charge": "+1", "above_valence_edge_in_hse06_ev": {"mean": 1.99, "standard_deviation": 0.35, "sites": 6}, "below_conduction_edge_in_hse06_ev": {"mean": 3.28, "standard_deviation": 0.4, "sites": 6}, "above_valence_edge_by_site_in_hse06_ev": [2.55, 1.61, 1.94, 1.69, 2.24, 1.91]}, {"from_charge": "+1", "to_charge": "+2", "above_valence_edge_in_hse06_ev": {"mean": -0.46, "standard_deviation": 0.04, "sites": 3}, "below_conduction_edge_in_hse06_ev": {"mean": 5.65, "standard_deviation": 0.3, "sites": 3}, "above_valence_edge_by_site_in_hse06_ev": [-0.45, null, -0.5, null, -0.43, null], "notes_on_hse06": ["At 3 of the 6 sites it lies within the valence band.", "At 3 of the 6 sites there is no value, as a carrier lay away from the defect, the orbital nearest the gap wasn't the defect's, the changed state wasn't found on it, or a calculation failed. Any mean leaves such sites out."]}, {"from_charge": "+1", "to_charge": "0", "above_valence_edge_in_hse06_ev": {"mean": 5.08, "standard_deviation": 0.08, "sites": 3}, "below_conduction_edge_in_hse06_ev": {"mean": 0.31, "standard_deviation": 0.12, "sites": 3}, "above_valence_edge_by_site_in_hse06_ev": [5.15, 5.08, null, 5.0, null, null], "notes_on_hse06": ["At 3 of the 6 sites there is no value, as a carrier lay away from the defect, the orbital nearest the gap wasn't the defect's, the changed state wasn't found on it, or a calculation failed. Any mean leaves such sites out."]}, {"from_charge": "0", "to_charge": "+1", "above_valence_edge_in_hse06_ev": {"mean": 2.74, "standard_deviation": 0.16, "sites": 5}, "below_conduction_edge_in_hse06_ev": {"mean": 2.59, "standard_deviation": 0.27, "sites": 5}, "above_valence_edge_by_site_in_hse06_ev": [2.9, 2.8, 2.81, 2.73, null, 2.47], "notes_on_hse06": ["At 1 of the 6 sites there is no value, as a carrier lay away from the defect, the orbital nearest the gap wasn't the defect's, the changed state wasn't found on it, or a calculation failed. Any mean leaves such sites out."]}, {"from_charge": "0", "to_charge": "−1", "above_valence_edge_in_hse06_ev": {"mean": 4.88, "standard_deviation": 0.13, "sites": 5}, "below_conduction_edge_in_hse06_ev": {"mean": 0.45, "standard_deviation": 0.22, "sites": 5}, "above_valence_edge_by_site_in_hse06_ev": [5.05, 4.9, 4.86, 4.89, null, 4.69], "notes_on_hse06": ["At 1 of the 6 sites there is no value, as a carrier lay away from the defect, the orbital nearest the gap wasn't the defect's, the changed state wasn't found on it, or a calculation failed. Any mean leaves such sites out."]}, {"from_charge": "−1", "to_charge": "0", "above_valence_edge_in_hse06_ev": {"mean": 2.52, "standard_deviation": 0.34, "sites": 5}, "below_conduction_edge_in_hse06_ev": {"mean": 2.81, "standard_deviation": 0.4, "sites": 5}, "above_valence_edge_by_site_in_hse06_ev": [2.24, 3.08, 2.44, 2.57, null, 2.28], "notes_on_hse06": ["At 1 of the 6 sites there is no value, as a carrier lay away from the defect, the orbital nearest the gap wasn't the defect's, the changed state wasn't found on it, or a calculation failed. Any mean leaves such sites out."]}], "u_by_charge_in_hse06_ev": {"+2": {"mean": 0.15, "standard_deviation": 0.62, "sites": 2}, "+1": {"mean": 3.63, "standard_deviation": 0.28, "sites": 5}, "0": {"mean": -0.48, "standard_deviation": 0.52, "sites": 5}}, "states_in_hse06": [{"charge": "+3", "sites_by_where_its_carriers_lie": {"on or beside the defect": 4, "some trapped elsewhere in the film": 2}, "sites_where_it_is_the_lowest_of_the_charges_tried_somewhere_in_the_gap": 6, "sites_by_unpaired_electrons": {"0": 6}, "sites_with_a_new_bond_between_anions": {"O–O": 4}, "the_guests_spin_and_bonds_are_of": "the 4 of these sites with no carrier elsewhere", "bonds_of_the_added_Ag": {"O": {"mean_number": 4.5, "mean_length_angstrom": 2.18}, "Zr": {"mean_number": 0.2, "mean_length_angstrom": 2.84}}, "formation_energy_in_r2scan_ev": {"mean": 0.06, "standard_deviation": 0.61, "sites": 6}}, {"charge": "+2", "sites_by_where_its_carriers_lie": {"on or beside the defect": 6}, "sites_where_it_is_the_lowest_of_the_charges_tried_somewhere_in_the_gap": 1, "sites_by_unpaired_electrons": {"1": 6}, "sites_by_element_with_most_spin": {"Ag": 4, "O": 2}, "spin_on_the_added_Ag_where_the_state_has_unpaired_electrons": {"mean": 0.38, "standard_deviation": 0.1, "sites": 6}, "bonds_of_the_added_Ag": {"O": {"mean_number": 4.5, "mean_length_angstrom": 2.23}}, "formation_energy_in_r2scan_ev": {"mean": -0.05, "standard_deviation": 0.69, "sites": 6}}, {"charge": "+1", "sites_by_where_its_carriers_lie": {"on or beside the defect": 6}, "sites_where_it_is_the_lowest_of_the_charges_tried_somewhere_in_the_gap": 6, "sites_by_unpaired_electrons": {"0": 6}, "bonds_of_the_added_Ag": {"O": {"mean_number": 4.0, "mean_length_angstrom": 2.32}, "Zr": {"mean_number": 0.5, "mean_length_angstrom": 2.84}, "Al": {"mean_number": 0.2, "mean_length_angstrom": 2.6}}, "formation_energy_in_r2scan_ev": {"mean": 0.09, "standard_deviation": 0.71, "sites": 6}}, {"charge": "0", "sites_by_where_its_carriers_lie": {"on or beside the defect": 5, "some trapped elsewhere in the film": 1}, "sites_where_it_is_the_lowest_of_the_charges_tried_somewhere_in_the_gap": 2, "sites_by_unpaired_electrons": {"1": 6}, "sites_by_element_with_most_spin": {"Ag": 5, "Zr": 1}, "the_guests_spin_and_bonds_are_of": "the 5 of these sites with no carrier elsewhere", "spin_on_the_added_Ag_where_the_state_has_unpaired_electrons": {"mean": 0.28, "standard_deviation": 0.02, "sites": 5}, "bonds_of_the_added_Ag": {"O": {"mean_number": 3.4, "mean_length_angstrom": 2.38}, "Zr": {"mean_number": 1.6, "mean_length_angstrom": 2.87}, "Al": {"mean_number": 0.6, "mean_length_angstrom": 2.78}}, "formation_energy_in_r2scan_ev": {"mean": 3.47, "standard_deviation": 0.63, "sites": 6}}, {"charge": "−1", "sites_by_where_its_carriers_lie": {"on or beside the defect": 5, "some trapped elsewhere in the film": 1}, "sites_where_it_is_the_lowest_of_the_charges_tried_somewhere_in_the_gap": 5, "sites_by_unpaired_electrons": {"0": 6}, "the_guests_spin_and_bonds_are_of": "the 5 of these sites with no carrier elsewhere", "bonds_of_the_added_Ag": {"O": {"mean_number": 2.0, "mean_length_angstrom": 2.37}, "Zr": {"mean_number": 2.0, "mean_length_angstrom": 2.82}, "Al": {"mean_number": 1.0, "mean_length_angstrom": 2.66}}, "formation_energy_in_r2scan_ev": {"mean": 6.57, "standard_deviation": 0.83, "sites": 6}}], "film": {"cells": 6, "atoms_in_a_cell": {"Al": 20, "O": 70, "Zr": 20}, "atoms_of_all_its_cells_by_number_of_bonds_in_r2scan": {"Al": {"4": 47, "5": 56, "6": 17}, "O": {"2": 7, "3": 295, "4": 111, "5": 7}, "Zr": {"5": 6, "6": 38, "7": 58, "8": 18}}, "density_in_r2scan_rvv10_g_per_cm3": 4.6, "static_dielectric_constant_in_r2scan": 15.85, "electronic_dielectric_constant_in_r2scan": 3.96, "gap_in_hse06_ev": 5.27, "gap_in_r2scan_ev": 4.08, "cells_found_to_trap_one_hole_stably_with_nothing_added_in_hse06": "6 of 6", "level_of_that_hole_above_valence_edge_in_hse06_ev": {"mean": 0.92, "standard_deviation": 0.11, "sites": 6}, "cells_found_to_trap_one_electron_stably_with_nothing_added_in_hse06": "6 of 6", "level_of_that_electron_above_valence_edge_in_hse06_ev": {"mean": 4.69, "standard_deviation": 0.18, "sites": 6}}, "run_times": ["a batch of r²SCAN relaxations in our DFT code, 191 runs (110 to 111 atoms): 10 to 634 s each on 16 vCPUs (AMD EPYC).", "a batch of HSE06 relaxations in our DFT code, 50 runs (110 to 111 atoms): 35 to 606 s each on 16 vCPUs (AMD EPYC).", "a batch of HSE06 single points in our DFT code, 6 runs (111 atoms): 209 to 417 s each on 16 vCPUs (AMD EPYC).", "a further r²SCAN relaxation in our DFT code, 3 runs (111 atoms): 27 to 105 s each on 16 vCPUs (Intel Xeon).", "a further HSE06 relaxation in our DFT code, 7 runs (111 atoms): 65 to 465 s each on 16 vCPUs (Intel Xeon).", "a further r²SCAN relaxation in our DFT code, 2 runs (111 atoms): 101 to 116 s each on 5 vCPUs (Intel Xeon).", "a further r²SCAN relaxation in our DFT code (111 atoms): 105 s on 6 vCPUs (Intel Xeon).", "a further r²SCAN relaxation in our DFT code, 2 runs (111 atoms): 69 to 70 s each on 8 vCPUs (Intel Xeon)."]}